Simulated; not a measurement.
{"formula": "La3Mg3IrPt2", "space_group": "P-62m", "property": "Bader charges", "method": {"name": "r²SCAN, with Bader's analysis of the density", "program": "our DFT code", "known_error": "In our tests on over 100 crystals, our DFT code's and VASP's mean charges of an element differed by 0.01 e in the median, and by about 0.3 e at most, in perchlorates, where our DFT code's match a calculation with all the electrons."}, "notes": ["A Bader charge is not an oxidation state: in a salt it's usually smaller, and in an alloy it also counts how the atoms share the space.", "Our own script averages the atoms' charges, and gives any maximum of the density on a bond between two like atoms of a non-metal or metalloid to those atoms.", "Electrons between the atoms, as in an electride, count as an atom's unless the density has a maximum there.", "The values leave out spin–orbit coupling."], "values": {"mean_charges_e": {"La": 1.38, "Mg": 1.38, "Ir": -3.58, "Pt": -2.35}, "mean_basin_volumes_Å3": {"La": 23.1, "Mg": 7.9, "Ir": 44.5, "Pt": 36.1}}, "structure": {"cell": {"a": 7.57, "c": 4.222}, "sites": [["La", "3f", 0.4094, 0, 0], ["Mg", "3g", 0.7671, 0, 0.5], ["Ir", "1a", 0, 0, 0], ["Pt", "2d", "1/3", "2/3", 0.5]], "relaxed_in": "r²SCAN", "starting_structure": "a calculated one from the Open Quantum Materials Database"}, "ground_state": {"method": "r²SCAN", "program": "our DFT code", "energy_above_hull_meV_per_atom": 9, "magnetic_order": "none"}, "run_times": {"this_property": ["Our DFT code, r²SCAN single point with Bader charges (9 atoms, 588 k-points): 41 s on 4 vCPUs (AMD EPYC)."]}}